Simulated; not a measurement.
{"formula": "Cs3TaF8", "space_group": "P6_3mc", "property": "spin–orbit splittings at the band edges", "method": {"name": "r²SCAN with spin–orbit coupling", "program": "dft", "known_error": "In our tests on 11 semiconductors with no atom heavier than tellurium, r²SCAN's split-off energies were typically 5% under the measured ones (in Carrier and Wei, arXiv:cond-mat/0403409), while its gaps are usually too narrow, and its spin splittings have had only one test against measurement (Sakano et al., arXiv:1205.3005)."}, "notes": ["The bands, and so the gap, were made self-consistent with spin–orbit coupling, with no atom moved.", "Coordinates of k are in the reciprocal axes of the conventional cell.", "The remaining notes are on the crystal's structure and ground state.", "The gap of a halide in r²SCAN is typically 25 to 35% too narrow, by our tests."], "caution": "The crystal's structure or ground state is in some doubt; see the notes after the results.", "structure": {"cell": {"a": 8.96, "c": 6.942}, "sites": [["Cs", "6c", 0.1588, 0.8412, 0], ["Ta", "2b", "1/3", "2/3", 0.4956], ["F", "2a", 0, 0, 0.2532], ["F", "2b", "1/3", "2/3", 0.779], ["F", "6c", 0.2114, 0.7886, 0.5676], ["F", "6c", 0.4298, 0.5702, 0.3116]], "relaxed_in": "r²SCAN", "starting_structure": "a guess, made by putting other elements into another crystal's structure, and relaxing or resizing it with learned potentials"}, "values": {"r²SCAN_gap_without_the_coupling_eV": 4.72, "r²SCAN_gap_with_the_coupling_eV": 4.63, "valence_top_at": "Γ", "conduction_bottom_at": "near k = (0, 0, 0.42)", "valence_spin_splitting_meV": 0, "valence_spin_splitting_coefficient_α_eV_Å": "under 0.05", "conduction_spin_splitting_meV": 0}, "ground_state": {"method": "r²SCAN", "program": "dft", "energy_above_hull_meV_per_atom": 0, "magnetic_order": "none"}, "notes_on_the_results": {"notes": ["Without the coupling, neither edge is a threefold level that lies clear of the other bands, so no split-off energy is given.", "Spins at the valence edge: the band's two branches lie within 1 meV of each other. Near Γ they have no splitting that is linear in k, or one with a coefficient under 0.05 eV Å.", "Spins at the conduction edge: the band's two branches lie within 1 meV of each other. The edge lies 0.075 Å⁻¹ from A, where time reversal makes them meet, and 2.7 meV lower than the band there. That is more than the splitting, so the edge has been moved by something else, and no linear coefficient describes it.", "The remaining notes are on the crystal's structure and ground state.", "Learned potentials relaxed some other structures of this formula and put them higher, and DFT didn't calculate them, so one may still be lower."]}, "run_times": {"this_property": ["r²SCAN+SOC single point with band energies (24 atoms, 36 k-points, with a search for the band edges over many further k-points): 2.7 min on 16 vCPUs (Intel Xeon)."]}}